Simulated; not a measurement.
{"formula": "BaCa(CO3)2", "space_group": "P2_1/m", "property": "Seebeck coefficient against doping and temperature", "of": {"carriers": "electrons"}, "method": {"name": "Boltzmann equation at a constant relaxation time, on r²SCAN's bands with spin–orbit coupling", "program": "The DFT code and BoltzTraP2 26.3.1", "known_error": "In our only tests with gaps over 1 eV in r²SCAN, on three oxides and TiCoSb, whose gaps reach 2.2 eV, it fell short of all 14 measured coefficients, typically by a third."}, "notes": ["BoltzTraP2 interpolated the bands from 158 k-points that symmetry leaves distinct, and misses further points near the edges by about 1 meV.", "Each mass is that of one parabolic band with as many electrons and the same conductivity or Seebeck coefficient.", "The values without an axis are for grains of all orientations side by side. In so low a symmetry the axes are the conductivity's principal ones, which are found anew at each doping and temperature.", "While one sign of carrier conducts, the coefficient depends on how the relaxation time changes with energy, and not on its length. The second set of values has scattering in proportion to the density of states, which in doped crystals missed measurements by more, nearly always falling short, and sometimes had the wrong sign.", "The highest power factor is sought among the dopings of 10¹⁷ to 10²¹ per cm³ that give the coefficient the carriers' own sign, and leave the Fermi level within 0.5 eV of the gap.", "Doping only moves the Fermi level in the static crystal's bands, which is crude at 10²¹ per cm³. Phonon drag and polarons are left out, and whether the crystal can be so doped or so heated isn't calculated.", "The remaining notes are on the crystal's structure and ground state.", "The gap in r²SCAN is typically 20 to 30% too narrow, by our tests."], "values": {"net_doping_per_cm3": [1e+18, 1e+19, 1e+20, 1e+21], "seebeck_coefficient_microvolt_per_K": {"300 K": [-597, -400, -215, -78], "600 K": [-700, -502, -307, -129], "900 K": [-751, -553, -356, -167]}, "seebeck_coefficient_with_scattering_by_density_of_states_microvolt_per_K": {"300 K": [-519, -322, -140, -36], "600 K": [-623, -426, -233, -73], "900 K": [-683, -485, -289, -109]}, "seebeck_coefficient_by_axis_microvolt_per_K": {"best conducting": {"300 K": [-603, -406, -222, -85], "600 K": [-710, -512, -317, -138], "900 K": [-759, -561, -364, -174]}, "second": {"300 K": [-585, -388, -201, -62], "600 K": [-678, -480, -285, -108], "900 K": [-732, -534, -337, -152]}, "third": {"300 K": [-616, -419, -232, -86], "600 K": [-714, -516, -320, -137], "900 K": [-760, -562, -364, -171]}}, "conductivity_over_relaxation_time_1e18_per_ohm_m_s": {"300 K": [0.017, 0.17, 1.6, 13], "600 K": [0.014, 0.14, 1.3, 11], "900 K": [0.011, 0.11, 1.1, 9.4]}, "conductivity_over_relaxation_time_by_axis_1e18_per_ohm_m_s": {"best conducting": {"300 K": [0.026, 0.26, 2.5, 22], "600 K": [0.022, 0.22, 2.2, 20], "900 K": [0.019, 0.19, 1.8, 16]}, "second": {"300 K": [0.02, 0.2, 1.9, 12], "600 K": [0.014, 0.14, 1.3, 9.8], "900 K": [0.0099, 0.099, 0.97, 7.8]}, "third": {"300 K": [0.0054, 0.055, 0.56, 5.1], "600 K": [0.005, 0.05, 0.5, 4.5], "900 K": [0.0042, 0.042, 0.42, 3.8]}}, "fermi_level_above_the_conduction_band_bottom_eV": {"300 K": [-0.11, -0.05, 0.02, 0.13], "600 K": [-0.29, -0.17, -0.05, 0.11], "900 K": [-0.5, -0.32, -0.14, 0.07]}, "conductivity_mass_in_electron_masses": {"300 K": [1.7, 1.7, 1.7, 2.1], "600 K": [2.1, 2.1, 2.1, 2.5], "900 K": [2.6, 2.6, 2.6, 3.0]}, "seebeck_mass_in_electron_masses": {"300 K": [2.2, 2.2, 2.4, 2.7], "600 K": [2.5, 2.5, 2.5, 2.5], "900 K": [2.5, 2.5, 2.4, 2.4]}, "highest_power_factor_over_relaxation_time_1e10_W_per_m_K2_s": {"300 K": 9.5, "600 K": 20, "900 K": 26}, "doping_at_that_power_factor_per_cm3": {"300 K": 4e+20, "600 K": 6e+20, "900 K": 9e+20}, "seebeck_coefficient_at_that_power_factor_microvolt_per_K": {"300 K": -126, "600 K": -165, "900 K": -179}, "gap_of_these_bands_eV": 5.4}, "structure": {"cell": {"a": 6.541, "b": 5.249, "c": 8.093, "beta": 106.22}, "sites": [["Ba", "2e", 0.2102, 0.25, 0.3518], ["Ca", "2e", 0.3038, 0.25, 0.8767], ["C", "2e", 0.7478, 0.25, 0.399], ["C", "2e", 0.7531, 0.25, 0.8854], ["O", "2e", 0.6402, 0.25, 0.5086], ["O", "2e", 0.9374, 0.25, 0.8638], ["O", "4f", 0.1923, 0.5382, 0.6538], ["O", "4f", 0.3475, 0.5394, 0.1063]], "relaxed_in": "r²SCAN", "starting_structure": "a calculated one from the Materials Project"}, "ground_state": {"method": "r²SCAN", "program": "dft", "energy_above_hull_meV_per_atom": 0, "magnetic_order": "none"}, "notes_on_the_results": {"notes": ["The bands have a gap of 5.40 eV, against a gap of 5.40 eV without spin–orbit coupling.", "Within 0.3 eV of their bottom, the conduction bands have minima at the zone-boundary point k = (0.5, 0, −0.5) (one valley), at the zone-boundary point k = (0, 0, 0.5) (one valley, 0.06 eV higher) and at a point near k = (0.12, 0, 0.44) (2 valleys, 0.13 eV higher). Here k is in the reciprocal axes of the conventional cell. Valleys with a barrier of under 15 meV between them count as one.", "The remaining notes are on the crystal's structure and ground state.", "The crystal's relaxation began in space group P2_1 with 20 atoms in the primitive cell, and ended within 0.03 Å of the higher symmetry of space group P2_1/m."]}, "run_times": {"this_property": ["r²SCAN+SOC single point with band energies, 2 runs (20 atoms, 36 k-points): 26 s (bands at 48 k-points) and 78 s (bands at 142 k-points) on 16 vCPUs (AMD EPYC).", "BoltzTraP2, band interpolation and Boltzmann transport (20 atoms, 10 bands, 158 irreducible k-points): 4 s on 4 vCPUs (AMD EPYC).", "BoltzTraP2, band interpolation and search for valleys (20 atoms, 10 bands, 158 irreducible k-points): 2 s on 4 vCPUs (AMD EPYC).", "Together these used 28 vCPU-minutes."]}}